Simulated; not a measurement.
{"formula": "Ca3Ni4Ge4", "space_group": "Immm", "property": "relaxed structure and formation energy", "method": {"name": "r²SCAN", "program": "dft", "known_error": "On alloys and other crystals with few anions or none in our tests, it missed measured formation enthalpies by 0.05 eV per atom and volumes by 1.5% on average. Its competing phases and elements may have used any of our builds. Put on one zero, their energies agreed within 0.13 meV per atom in nine of ten, but about one magnetic run in fifty ended in another state."}, "notes": ["A learned potential took the relaxation's first steps, and DFT finished it. No distortion of lower symmetry was looked for, except any that an order of spins or orbitals brings, so the crystal may be unstable against one.", "The hull is built from a list of measured and predicted phases of these elements, in the same method. Most of those were relaxed by a learned potential and then loosely by DFT, which in a few left the potential's cell as it was.", "In our tests the cohesive energies of 22 transition metals missed by 0.4 eV per atom on average, and a compound carries its elements' errors in proportion.", "The states at the Fermi level are averaged over about 0.1 eV.", "A label such as Ca1 counts that element's sites, in the structure's order.", "The formation energy is relative to fcc Ca, ferromagnetic fcc Ni and diamond Ge."], "structure": {"cell": {"a": 4.065, "b": 4.155, "c": 23.51}, "sites": [["Ca", "2a", 0, 0, 0], ["Ca", "4j", 0.5, 0, 0.1482], ["Ni", "4i", 0, 0, 0.2484], ["Ni", "4j", 0.5, 0, 0.3996], ["Ge", "4i", 0, 0, 0.4473], ["Ge", "4j", 0.5, 0, 0.3002]], "relaxed_in": "r²SCAN", "before_relaxation": {"source": "a guess, made by putting other elements into a known structure and scaling its cell", "space_group": "Immm", "cell": {"a": 4.077, "b": 4.257, "c": 23.396}, "sites": [["Ca", "2a", 0, 0, 0], ["Ca", "4j", 0.5, 0, 0.1484], ["Ni", "4i", 0, 0, 0.2483], ["Ni", "4j", 0.5, 0, 0.3994], ["Ge", "4i", 0, 0, 0.4478], ["Ge", "4j", 0.5, 0, 0.2977]]}}, "values": {"formation_energy_eV_per_atom": -0.547, "energy_above_hull_meV_per_atom": 27, "cohesive_energy_eV_per_atom": 4.22, "band_gap_eV": 0.0, "states_at_fermi_level_per_eV_per_atom": 0.54, "unenhanced_sommerfeld_coefficient_mJ_per_K2_per_mol_of_atoms": 1.27, "density_g_per_cm3": 5.4, "volume_Å3_per_atom": 18.05, "magnetic_order": "none", "dimensions_of_bonding": 3, "is_polar": false, "nearest_neighbours_Å": {"Ni–Ge": 2.32, "Ca–Ge": 3.06, "Ca–Ni": 3.11}, "neighbours": {"Ca1": "4 Ni at 3.14 Å and 8 Ge at 3.16 Å", "Ca2": "6 Ge (2 at 3.06 and 4 at 3.15 Å) and 8 Ni (2 at 3.11, 4 at 3.12 and 2 at 3.20 Å) [1 more Ge at 3.57 Å]", "Ni1": "4 Ge at 2.37 Å, 4 Ni at 2.91 Å and 4 Ca (2 at 3.11 and 2 at 3.20 Å)", "Ni2": "3 Ge (2 at 2.32 and 1 at 2.34 Å) and 6 Ca (4 at 3.12 and 2 at 3.14 Å)", "Ge1": "2 Ni at 2.32 Å, 1 Ge at 2.48 Å and 6 Ca (2 at 3.06 and 4 at 3.16 Å)", "Ge2": "5 Ni (1 at 2.34 and 4 at 2.37 Å) and 4 Ca at 3.15 Å [1 more Ca at 3.57 Å]"}, "lowest_mixture_of_other_formulas": [{"formula": "CaNiGe", "space_group": "P2_1/c", "share_of_atoms": 0.545, "formation_energy_eV_per_atom": -0.585, "structure_is_from": "Alexandria"}, {"formula": "CaNi2Ge2", "space_group": "I4/mmm", "share_of_atoms": 0.455, "formation_energy_eV_per_atom": -0.557, "structure_is_from": "the Materials Project"}], "energy_above_that_mixture_meV_per_atom": 26}, "notes_on_the_results": {"notes": ["The crystal lies 27 meV per atom above another structure of this formula, one from Alexandria in space group I-43m. That structure has a formation energy of −0.574 eV per atom and 17.6 Å³ per atom, and is listed with 11 atoms in its primitive cell. On its own mesh of k-points, that structure's gap is zero in r²SCAN.", "No lower state came from starting with parallel or opposed spins."]}, "run_times": {"relaxation_and_ground_state": ["The learned potential PET-OMat, first guess at the structure, which DFT may not use (11 atoms): 11 s on 4 vCPUs (AMD EPYC).", "r²SCAN single point, 9 runs (11 atoms): from 25 s (200 k-points, light settings) to 52 s (200 k-points, spin-polarised, light settings) on 4 vCPUs (Intel Xeon), summing to 6.2 min.", "r²SCAN single point, 2 runs (22 atoms, 100 k-points, spin-polarised, light settings): 16 to 25 s each on 16 vCPUs.", "r²SCAN relaxation, 2 runs (11 atoms): 10 s (200 k-points, 5 steps) and 27 s (480 k-points, 4 steps) on 16 vCPUs (Intel Xeon).", "r²SCAN single point with band energies (11 atoms, 240 k-points, bands at 186 k-points): 15 s on 16 vCPUs (AMD EPYC).", "Together these used 50 vCPU-minutes."]}}